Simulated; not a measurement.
{"formula": "ScVO2(SeO3)2", "space_group": "P2_1/c", "property": "surface energy and band edges", "of": {"face": "(0 0 1)", "termination": "O2Se, with O at 0.99 Å beneath it as cut"}, "method": {"name": "r²SCAN on a slab, with HSE06 for the band edges that are marked so", "program": "dft", "known_error": "In our tests on ten faces, ionisation energies were on average 0.4 eV off in HSE06 and 0.8 in r²SCAN, and up to 1.1 and 1.7 too low (MgO), and seven faces' affinities 0.3 and 0.4 eV off on average, and up to 0.9 and 1.2; the surface energy is untested."}, "notes": ["The cut isn't flat, but goes round some atoms.", "The cut breaks 3.8 Sc–O (2.16 to 2.17 Å) and 1.9 V–O (2.03 Å) bonds per nm², for the two new faces together.", "The slab is bare and stoichiometric. A learned potential (PET-OMat) chose its cut and starting positions, from which r²SCAN relaxed it, with its middle held. A reconstruction may have been missed.", "The remaining notes are on the crystal's structure and ground state.", "A real form can lie above another if it is made at high pressure or temperature. DFT can also misrank two forms, as r²SCAN puts rutile above anatase, and hcp Co above bcc.", "In our tests on thirteen oxides of pentavalent V, the gap in r²SCAN was from 13% narrower than the measured one to 30% wider, and more often wider."], "caution": "The crystal's structure or ground state is in some doubt; see the notes after the results.", "structure": {"cell": {"a": 6.621, "b": 15.919, "c": 6.683, "beta": 92.87}, "sites": [["Sc", "4e", 0.0584, 0.1983, 0.3555], ["V", "4e", 0.3314, 0.0166, 0.3152], ["Se", "4e", 0.0417, 0.1049, 0.851], ["Se", "4e", 0.4338, 0.684, 0.9731], ["O", "4e", 0.0247, 0.1766, 0.0361], ["O", "4e", 0.07, 0.1818, 0.6776], ["O", "4e", 0.1205, 0.0688, 0.3676], ["O", "4e", 0.2088, 0.5809, 0.6926], ["O", "4e", 0.2511, 0.6836, 0.1374], ["O", "4e", 0.37, 0.2177, 0.3828], ["O", "4e", 0.4242, 0.0618, 0.1301], ["O", "4e", 0.4956, 0.5723, 0.9694]], "relaxed_in": "r²SCAN", "starting_structure": "a measured one from the Crystallography Open Database", "slab": {"atoms": 144, "thickness_A": 20.0, "surface_cell": {"a": 6.62, "b": 15.92, "gamma": 90.0}}}, "values": {"surface_energy_J_per_m2": 0.31, "ionisation_energy_eV": 7.2, "electron_affinity_eV": 4.42, "ionisation_energy_hse06_eV": 7.83, "electron_affinity_hse06_eV": 3.87, "gap_at_face_eV": 2.78, "tensile_surface_stress_averaged_over_directions_N_per_m": 0.4, "outer_atoms_move_out_from_slab_middle_A": {"Se": 0.03, "O": {"least": -0.36, "greatest": -0.04}}}, "ground_state": {"method": "r²SCAN", "program": "dft", "energy_above_hull_meV_per_atom": 7, "magnetic_order": "none"}, "notes_on_the_results": {"notes": ["The remaining notes are on the crystal's structure and ground state.", "The crystal lies 7 meV per atom above another structure of this formula, a measured one (COD 4336278) in space group P2_1/c too but with its atoms arranged differently."]}, "run_times": {"this_property": ["The learned potential PET-OMat, first guess at the structure, which DFT may not use (48 atoms): 12 s on 4 vCPUs (AMD EPYC).", "The learned potential PET-OMat, screening and relaxations of candidate slabs, 4 runs: from 3.9 min (at most 128 atoms, 1 face) to 28 min (at most 200 atoms, 7 faces) on 16 vCPUs (AMD EPYC), summing to 58 min.", "r²SCAN relaxation in a fixed cell, 6 runs (cell with vacuum): from 32 s (48 atoms, 9 k-points, 7 steps) to 2.1 min (144 atoms, 6 k-points, 7 steps) on 16 vCPUs (AMD EPYC), summing to 7.9 min.", "r²SCAN single point, 11 runs: from 16 s (48 atoms, 24 k-points) to 2.1 min (144 atoms, 8 k-points, cell with vacuum) on 16 vCPUs (AMD EPYC), summing to 8.5 min.", "r²SCAN single point (48 atoms, 4 k-points, cell with vacuum): 30 s on 4 vCPUs (AMD EPYC).", "r²SCAN single point with band energies, 5 runs: from 9 s (48 atoms, 12 k-points, bands at 1 k-point) to 3.8 min (144 atoms, 8 k-points, bands at 17 k-points, cell with vacuum) on 16 vCPUs (AMD EPYC), summing to 9.3 min.", "HSE06 single point with band energies (48 atoms, 16 k-points, bands at 1 k-point): 40 s on 32 vCPUs (AMD EPYC).", "HSE06 single point, 3 runs (cell with vacuum): from 36 s (48 atoms, 4 k-points) to 1.9 min (96 atoms, 2 k-points) on 16 vCPUs (AMD EPYC), summing to 4.3 min.", "Together these used 24 vCPU-hours.", "These runs were for 3 cuts of its faces together."]}}